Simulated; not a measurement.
{"subject": "Segregation of V to the coincidence interface of Cu(111) with Ta-terminated WC-type TaN(0001)", "series": ["Guests at the coincidence interface of Cu(111) with Ta-terminated WC-type TaN(0001), in which the guest changes", "V at the interfaces of Cu (fcc), in which the other material or the faces that meet changes"], "method": "Plane-wave PAW r²SCAN, at a cutoff of 510 eV, with no spin–orbit coupling, zero-point energy or entropy. The periodic cell has 147 sites and one guest for every 0.66 nm² of the interface, 8.8 Å from its images. Its size is fixed, and its second interface, whose atoms are held, is 14.7 Å away across the Cu. The learned potential PET-MAD proposed forms at the interface from 19 starts. r²SCAN relaxed 6 of those forms, mostly the likeliest to be lowest. The perfect crystal, in a cell of 108 sites, was searched likewise. The starts had the guest both on sites and in holes, and an atom that it replaces goes to the perfect crystal. A guest beside a vacancy wasn't tried, and a large one may lie lower there. Nor was it tried on the sites of the TaN or inside that, where it may lie lower. Relaxations ran to 0.015 eV/Å, looser than the program's default, on 6 k-points with a Gaussian smearing of 0.25 eV. Each energy is a single point on 33 k-points, at a smearing of 0.15 eV, with a search for lower electronic states, extrapolated to no smearing. In those the program solves a few k-points and interpolates to the rest, which isn't its default, and the search's trials take a coarser mesh. The other cells' meshes are about as dense. The other methods are such single points on r²SCAN's lowest structures, scaled to their own volume of Cu: PBEsol (480 eV, lengths × 0.9964) and RPBE (480 eV, lengths × 1.0269). Neighbours are an element's atoms up to 1.25 times as far as its nearest. A Bader charge is left out where the program warned that the basins are ill-defined. A segregation energy is a form's energy less that of the guest's lowest form in the perfect crystal, so a negative one means that the interface binds it. Whether the guest would dissolve or precipitate isn't tested.", "known_errors": "In our tests on 6 cases at interfaces, twice the area moved the lowest segregation energy by 0.04 eV on average (8% of the mean size, and at most 0.11 eV), and the change in the work of separation by 0.07 eV on average (8% of the mean size, and at most 0.18 eV). Harder searches on other potentials found a form over 0.05 eV lower, in the bulk or at the interface, in none of 20 random cases, and on the faces in 4 of 20. None of those tests had a compound wire or SiO2. ", "lab_check": "Too few measurements could be compared to pass or fail our segregation energies at interfaces. Against the only one, a loosely measured enthalpy at Al's interface with Al₂O₃, r²SCAN bound the guest too weakly, by 57% of the measured size.", "clean_interface": {"method": "r²SCAN", "surface_cells_of_wire_and_partner": [4, 3], "angle_between_their_shortest_lattice_vectors_deg": 30.0, "wire_strain_percent": 0, "partner_principal_strains_percent": [-0.6, -0.6], "wire_thickness_A": 14.7, "partner_thickness_A": 11.0, "wire_atoms_in_a_full_layer": 12, "wire_atoms_added_at_the_interface": 0, "wires_outer_layers": [{"atoms": 12, "spacing_from_the_partners_first_layer_A": 2.31}], "pairs_across_the_interface": {"Cu-N": {"shortest_A": 3.84}, "Cu-Ta": {"shortest_A": 2.54, "within_3.62_A": {"pairs_per_nm2": 54.2, "mean_A": 2.9}}}, "work_of_separation_J_m2": 3.86, "work_of_parting_one_layer_within_the_wire_J_m2": 3.1, "found_by": "learned potentials' searches over translations and the number of the wire's atoms, with the lowest forms relaxed in r²SCAN. The orientation and termination were chosen, and the interface was kept sharp."}, "in_the_perfect_crystal": [{"form": "in place of Cu", "r²SCAN": {"site_without_the_guest": {"neighbours": "12 Cu at a mean 2.53 Å", "Voronoi_volume_A3": 11.4}, "guest_to_neighbours_A": {"Cu": [2.56, 2.56, 2.56, 2.56, 2.56, 2.56, 2.56, 2.56, 2.56, 2.56, 2.56, 2.56]}, "guest_Voronoi_volume_A3": 11.9, "largest_move_of_the_host_A": 0.03, "guest_Bader_charge_e": 1.01, "guest_Hirshfeld_moment_muB": 2.01}, "PBEsol": {"guest_Hirshfeld_moment_muB": 1.49}, "RPBE": {"guest_Hirshfeld_moment_muB": 1.96}}], "at_the_interface": [{"form": "in place of Cu, 1.2 Å from the plane (the roomiest site)", "such_places_per_nm2": 13.55, "r²SCAN": {"site_without_the_guest": {"neighbours": "9 Cu at a mean 2.54 Å and 3 Ta at a mean 2.93 Å", "Voronoi_volume_A3": 12.6}, "guest_to_neighbours_A": {"Cu": [2.41, 2.54, 2.57, 2.58, 2.59, 2.59, 2.6, 2.66, 2.66], "Ta": [2.53, 3.09, 3.11]}, "guest_Voronoi_volume_A3": 13.0, "largest_move_of_the_host_A": 0.07, "guest_Bader_charge_e": 0.85, "guest_Hirshfeld_moment_muB": 1.58, "segregation_energy_eV": -0.5}, "PBEsol": {"guest_Hirshfeld_moment_muB": 0.0}, "RPBE": {"guest_Hirshfeld_moment_muB": 1.18}}, {"form": "in place of Cu, 1.1 Å from the plane", "such_places_per_nm2": 4.52, "r²SCAN": {"site_without_the_guest": {"neighbours": "9 Cu at a mean 2.54 Å and 3 Ta at a mean 2.82 Å", "Voronoi_volume_A3": 12.3}, "guest_to_neighbours_A": {"Cu": [2.42, 2.42, 2.42, 2.65, 2.65, 2.65, 2.7, 2.7, 2.7], "Ta": [2.78, 2.78, 2.79]}, "guest_Voronoi_volume_A3": 12.8, "largest_move_of_the_host_A": 0.08, "guest_Hirshfeld_moment_muB": 1.57, "segregation_energy_eV": -0.25}}, {"form": "in place of Cu, 3.2 Å from the plane (the tightest site)", "such_places_per_nm2": 4.52, "r²SCAN": {"site_without_the_guest": {"neighbours": "12 Cu at a mean 2.53 Å", "Voronoi_volume_A3": 11.5}, "guest_to_neighbours_A": {"Cu": [2.52, 2.52, 2.52, 2.56, 2.57, 2.57, 2.58, 2.58, 2.58, 2.59, 2.59, 2.59]}, "guest_Voronoi_volume_A3": 11.9, "largest_move_of_the_host_A": 0.04, "guest_Bader_charge_e": 1.02, "guest_Hirshfeld_moment_muB": 1.93, "segregation_energy_eV": -0.13}}, {"form": "in place of Cu, 3.2 Å from the plane", "such_places_per_nm2": 13.55, "r²SCAN": {"site_without_the_guest": {"neighbours": "12 Cu at a mean 2.53 Å", "Voronoi_volume_A3": 11.5}, "guest_to_neighbours_A": {"Cu": [2.53, 2.53, 2.55, 2.55, 2.56, 2.56, 2.56, 2.57, 2.58, 2.59, 2.61, 2.62]}, "guest_Voronoi_volume_A3": 12.0, "largest_move_of_the_host_A": 0.13, "guest_Bader_charge_e": 1.02, "guest_Hirshfeld_moment_muB": 1.99, "segregation_energy_eV": 0.0}}, {"form": "near a site of Cu, whose atom it has pushed into a hole, 1.1 Å from the plane", "such_places_per_nm2": 13.55, "r²SCAN": {"site_without_the_guest": {"neighbours": "9 Cu at a mean 2.54 Å and 3 Ta at a mean 2.93 Å", "Voronoi_volume_A3": 12.6}, "guest_off_that_site_A": 0.86, "guest_to_neighbours_A": {"Cu": [2.33, 2.38, 2.4, 2.46, 2.49, 2.58, 2.73, 2.73], "Ta": [2.66, 2.78]}, "guest_Voronoi_volume_A3": 12.5, "largest_move_of_the_host_but_for_the_pushed_atom_A": 0.87, "guest_Bader_charge_e": 0.85, "guest_Hirshfeld_moment_muB": 1.38, "segregation_energy_eV": 0.65}}, {"form": "interstitial, 1.0 Å from the plane", "such_places_per_nm2": 4.52, "r²SCAN": {"nearest_site_of_the_clean_cell_A": 1.47, "guest_to_neighbours_A": {"Cu": [2.34, 2.35, 2.35, 2.6, 2.6, 2.61, 2.67, 2.68, 2.68], "Ta": [2.78, 2.79, 2.79]}, "guest_Voronoi_volume_A3": 12.2, "largest_move_of_the_host_A": 0.91, "guest_Hirshfeld_moment_muB": 1.38, "segregation_energy_eV": 0.83}}], "lowest_form": {"segregation_energy_eV": {"r²SCAN": -0.5, "PBEsol": -0.56, "RPBE": -0.51}, "agreement": "The methods agree on the sign. In r²SCAN, PBEsol and RPBE the interface binds the guest. They span 0.06 eV, or 11% of the largest."}, "cohesion": {"method": "The cell is parted between its two materials by 13 Å of vacuum, with a dipole correction, and relaxed. The change in the work of separation is the guest's energy on the faces less that in its lowest form at the interface (Rice and Wang's measure), so a positive one strengthens it and a negative one embrittles it. This is ideal brittle parting, with no plasticity, and it matters only as far as the guest gathers there. r²SCAN relaxed 6 of the potential's forms on the faces. The two materials stay joined at the cell's second interface.", "lab_check": "This sort missed its lab check, of the sign of a guest's effect on adhesion. With the guest in the lowest form that counted on either face, r²SCAN (in some cases r²SCAN+rVV10) had the right sign in 12 of 13 cases where it lowers a measured adhesion, and in 6 of 11 where it raises one (3 of 11 before we found values on oxides' faces unsound, and stopped counting them). With the guest kept on the wire's face those were 9 of 13 and 9 of 11. Most of the measurements are loose, and a bare face can be far more reactive than a real one.", "doubts": ["Some of these results are doubtful; see the notes after them."], "with_the_guest_on_the_face_of_the_wire": {"form": "in place of Cu, 1.9 Å beneath the outermost plane of the face of Cu", "r²SCAN": {"site_without_the_guest": {"neighbours": "12 Cu at a mean 2.52 Å", "Voronoi_volume_A3": 11.3}, "guest_to_neighbours_A": {"Cu": [2.52, 2.52, 2.52, 2.56, 2.56, 2.56, 2.56, 2.56, 2.56, 2.6, 2.6, 2.6]}, "guest_Voronoi_volume_A3": 11.9, "largest_move_of_the_host_A": 0.1, "guest_Bader_charge_e": 1.03, "guest_Hirshfeld_moment_muB": 2.0, "change_in_work_function_eV": -0.02, "segregation_energy_eV": -0.01}, "PBEsol": {"guest_Hirshfeld_moment_muB": 1.49}, "RPBE": {"guest_Hirshfeld_moment_muB": 1.95}, "change_in_work_of_separation_eV_per_guest": {"r²SCAN": 0.49, "PBEsol": 0.55, "RPBE": 0.5}, "at_this_coverage": {"r²SCAN": {"J_m2": 0.12, "percent_of_the_clean_work": 3.1}}, "agreement": "The methods agree on the sign. In r²SCAN, PBEsol and RPBE it raises the work of this parting, which isn't the easiest. They span 0.06 eV, or 11% of the largest."}, "with_the_guest_on_the_face_of_the_other_material": {"form": "added, 2.0 Å beyond the outermost plane of the face of TaN", "r²SCAN": {"guest_to_neighbours_A": {"Ta": [2.67, 2.67, 2.67]}, "largest_move_of_the_host_A": 0.03, "guest_Bader_charge_e": 0.05, "guest_Hirshfeld_moment_muB": 2.8, "change_in_work_function_eV": -1.26, "segregation_energy_eV": -0.62}, "PBEsol": {"guest_Hirshfeld_moment_muB": 2.54}, "RPBE": {"guest_Hirshfeld_moment_muB": 2.67}, "change_in_work_of_separation_eV_per_guest": {"r²SCAN": -0.12, "PBEsol": 0.57}, "at_this_coverage": {"r²SCAN": {"J_m2": -0.03, "percent_of_the_clean_work": -0.7}}}, "notes_on_the_results": {"doubts": ["In r²SCAN, on the faces, the cell without the guest is magnetic, which may be an artefact.", "The clean Cu parts more easily within itself, so this isn't where the joint would break, and its own atoms may also gain by staying on the other face."]}}, "structure": {"about": "The lowest form at the interface, relaxed in r²SCAN, in Å, from the guest outwards. The interface is normal to z.", "cell": [[7.585, 4.379, 0.0], [-7.585, 4.379, 0.0], [0.0, 0.0, 25.724]], "atoms": "V 0.00 0.00 0.00; Cu 1.23 2.07 -0.01; Ta -0.49 -0.88 2.32; Cu 1.25 0.60 -2.13; Cu -1.52 2.08 -0.05; Cu -2.56 -0.27 -0.06; Cu 1.03 -2.38 -0.04; Cu 2.58 -0.26 -0.06; Cu -1.36 0.60 -2.14; Cu -0.09 -1.57 -2.14; Cu -1.33 -2.31 0.01; Ta -0.45 2.05 2.27; Ta 2.03 0.62 2.28; Cu -0.09 2.73 -2.11; Cu 2.43 -1.63 -2.11; Cu -2.60 -1.63 -2.12; Ta -3.00 0.63 2.27; N 0.37 0.60 3.75; Ta 2.08 -2.30 2.27; Cu 0.01 4.08 -0.04; Cu 3.57 2.05 -0.05; Cu 2.44 2.82 -2.13; Cu 3.74 0.60 -2.13; Cu -3.87 2.06 0.00; Cu -0.06 1.32 -4.19; Cu -2.64 2.83 -2.12; Ta -2.99 -2.32 2.27; Ta -0.49 -3.76 2.27; N -2.17 -0.85 3.76; Cu -3.84 0.61 -2.13; N 0.38 -2.32 3.76; Cu 1.20 -0.86 -4.19; Cu -1.34 -0.86 -4.19; N -2.15 2.07 3.74; N 2.89 -0.85 3.75; Cu -5.05 0.01 -0.05; Cu 2.47 1.34 -4.20; Cu 5.08 0.02 -0.04; Cu -2.60 1.34 -4.20; N 0.37 3.53 3.74; N 2.90 2.07 3.74; Ta 4.57 -0.87 2.28; Cu -0.06 -3.05 -4.20; Ta -0.48 -0.85 5.18; Ta -0.47 2.07 5.17; Cu 1.19 3.51 -4.19; Ta 2.05 0.61 5.17; Cu -1.33 3.52 -4.17; Cu 3.71 -0.86 -4.19; Cu -3.85 -0.86 -4.19; Ta -3.00 0.61 5.17; N -4.69 0.61 3.74; Ta 2.05 -2.31 5.17; Ta -5.54 -0.87 2.27; Cu -0.07 -0.13 -6.26; Ta -3.01 -2.31 5.17; Ta -0.47 -3.77 5.17; N 5.42 0.60 3.74; Cu 5.00 1.32 -4.19; N 0.37 0.61 6.62; Cu 6.30 0.60 -2.12; Cu 1.20 2.06 -6.25; Cu -1.32 2.06 -6.25; Cu 2.46 -0.13 -6.25; Cu -5.13 1.32 -4.19; Cu -6.40 0.58 -2.12; Cu -2.59 -0.13 -6.25; Cu 1.20 -2.32 -6.25; Cu -1.33 -2.32 -6.25; Ta 4.58 -0.85 5.17; N -2.16 -0.85 6.62; N 0.37 -2.32 6.62; N -2.16 2.07 6.62; N 2.90 -0.85 6.62; N 0.37 3.53 6.62; N 2.90 2.07 6.62; Cu -0.07 4.25 -6.25; Cu 3.74 2.06 -6.26; Ta -5.53 -0.85 5.17; Cu -3.86 2.06 -6.26; Cu 4.99 -0.13 -6.25; Cu -5.12 -0.13 -6.25; Ta -0.48 -0.85 8.07; N -4.69 0.61 6.62; Ta -0.48 2.07 8.07; Ta 2.05 0.60 8.07; Cu 1.19 0.60 -8.31; Cu -1.33 0.60 -8.32; Cu -0.06 -1.59 -8.31; N 5.42 0.61 6.62; Ta -3.00 0.61 8.07; Ta 2.05 -2.31 8.07; Cu -0.06 2.80 -8.32; Cu 2.47 -1.58 -8.31; Cu -2.59 -1.58 -8.31; Ta -3.00 -2.31 8.07; Ta -0.48 -3.77 8.07; Cu 2.47 2.78 -8.31; Cu 3.73 0.60 -8.32; Cu -2.59 2.78 -8.31; Cu -3.86 0.60 -8.31; Ta 4.58 -0.85 8.07; N 0.36 0.60 9.49; N -2.16 -0.85 9.49; N 0.37 -2.31 9.49; Ta -5.53 -0.85 8.06; N -2.16 2.06 9.49; N 2.89 -0.85 9.49; N 0.36 3.53 9.49; N 2.90 2.06 9.49; Cu 6.25 0.60 -8.31; Cu -0.07 1.37 -10.38; Cu 1.21 -0.86 -10.38; Cu -1.28 -0.86 -10.38; Cu -6.38 0.60 -8.32; N -4.69 0.60 9.49; Cu 2.45 1.30 -10.38; Cu -2.61 1.30 -10.38; Cu -0.08 -3.08 -10.38; N 5.42 0.60 9.49; Ta -0.49 -0.88 10.96; Cu 1.25 3.52 -10.38; Cu -1.32 3.52 -10.38; Cu 3.77 -0.86 -10.38; Cu -3.85 -0.86 -10.38; Ta -0.45 2.07 10.96; Ta 2.04 0.63 10.96; Ta -3.02 0.63 10.96; Ta 2.08 -2.31 10.96; Ta -2.98 -2.31 10.96; Cu 4.98 1.37 -10.38; Ta -0.49 -3.75 10.96; Cu -5.13 1.37 -10.37; Ta 4.57 -0.88 10.96; Ta -5.54 -0.88 10.96; Cu 0.03 0.02 -12.45; Cu -2.50 -0.28 -12.45; Cu 1.04 -2.31 -12.45; Cu -1.49 2.07 -12.45; Cu 2.56 -0.28 -12.45; Cu 1.21 2.06 -12.49; Cu -1.32 -2.31 -12.49; Cu 0.03 4.10 -12.45; Cu 3.56 2.07 -12.45; Cu -3.85 2.06 -12.49; Cu -5.02 0.02 -12.45; Cu 5.09 0.02 -12.45"}, "run_times": ["relaxations with the learned potential PET-MAD, which propose the guest's sites, 3 runs (108 to 147 atoms): 103 to 337 s each on 16 vCPUs (AMD EPYC, Intel Xeon).", "r²SCAN relaxation, 4 runs (108 to 109 atoms): 95 to 1,187 s each on 8 vCPUs (AMD EPYC, Intel Xeon).", "r²SCAN single point, with a search for lower electronic states, in the DFT code, 3 runs (108 to 147 atoms): 36 to 220 s each on one H200.", "r²SCAN single point, with a search for lower electronic states, in the DFT code (108 atoms): 606 s on 16 vCPUs (AMD EPYC).", "PBEsol stresses of the perfect crystal, for its lattice, in the DFT code (1 atoms): 4 s on 16 vCPUs (AMD EPYC).", "PBEsol single point, with a search for lower electronic states, in the DFT code, 5 runs (108 to 148 atoms): 29 to 67 s each on one H100.", "PBEsol single point, with a search for lower electronic states, in the DFT code, 2 runs (108 to 147 atoms): 22 to 85 s each on one H200.", "RPBE stresses of the perfect crystal, for its lattice, in the DFT code (1 atoms): 5 s on 16 vCPUs (AMD EPYC).", "RPBE single point, with a search for lower electronic states, in the DFT code, 6 runs (108 to 148 atoms): 27 to 80 s each on one H100.", "r²SCAN relaxation, in which at least one calculation stopped for want of memory, 4 runs: 510 to 2,318 s each on 8 vCPUs (AMD EPYC, AMD EPYC 9755, Intel Xeon).", "r²SCAN relaxation, 8 runs (147 to 148 atoms): 336 to 2,218 s each on 16 vCPUs (AMD EPYC, Intel Xeon).", "r²SCAN relaxation, 10 runs (147 to 148 atoms): 17 to 64 s each on one H100.", "r²SCAN single point, with a search for lower electronic states, in the DFT code, 9 runs (147 to 148 atoms): 42 to 167 s each on one H100.", "PBEsol single point, with a search for lower electronic states, in the DFT code (147 atoms): 542 s on 16 vCPUs (AMD EPYC).", "RPBE single point, with a search for lower electronic states, in the DFT code (147 atoms): 888 s on 16 vCPUs (AMD EPYC).", "r²SCAN single point, with a search for lower electronic states, in the DFT code, in which at least one calculation stopped for want of memory (147 atoms): 4,611 s on 16 vCPUs (AMD EPYC).", "RPBE single point, with a search for lower electronic states, in the DFT code (147 atoms): 85 s on one H200."]}